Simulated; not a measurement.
{"formula": "Cs3LaY2S6", "space_group": "C2/m", "property": "refractive index and optical absorption", "method": {"name": "r²SCAN+rVV10 by independent particles, moved to HSE06's gap, without excitons, local fields, phonons or spin–orbit coupling", "program": "dft", "known_error": "In our tests on 54 crystals with direct gaps over 1.2 eV, it missed the refractive index measured below the gap by 3% on average, while Abbe numbers were about a quarter too high, and absorption near the edge was often only half the measured."}, "notes": ["r²SCAN+rVV10 misplaces the f levels of La, so the transitions from or to them are unreliable.", "The onsets share the error of HSE06's gap. In our tests on 150 semiconductors to which it gave 1 to 4 eV, HSE06 missed the measured gap by 0.3 eV on average, and was up to about 1 eV too narrow in ionic ones.", "Coordinates of k are in the reciprocal axes of the conventional cell.", "The remaining notes are on the crystal's structure and ground state.", "The gap in r²SCAN+rVV10 is typically 20 to 30% too narrow, by our tests."], "structure": {"cell": {"a": 7.179, "b": 12.434, "c": 8.376, "beta": 106.6}, "sites": [["Cs", "2a", 0, 0, 0], ["Cs", "4g", 0, 0.3354, 0], ["La", "2d", 0, 0.5, 0.5], ["Y", "4h", 0, 0.1668, 0.5], ["S", "4i", 0.2156, 0, 0.6843], ["S", "8j", 0.2348, 0.327, 0.6854]], "relaxed_in": "r²SCAN+rVV10", "starting_structure": "a calculated one from the Alexandria database"}, "values": {"refractive_index_at_long_wavelengths": 2.15, "electronic_permittivity": 4.64, "refractive_index_at_589_nm": 2.25, "refractive_index_at_589_nm_by_polarisation": {"perpendicular to the ab plane": 2.2, "along b": 2.27, "along a": 2.28}, "birefringence_at_long_wavelengths": 0.058, "birefringence_at_589_nm": 0.072, "abbe_number": 15, "onset_of_direct_absorption_at_1_per_μm_eV": 3.57, "onset_above_band_gap_eV": 0.41, "onset_of_direct_absorption_at_10_per_μm_eV": 3.76, "direct_absorption_at_589_nm_per_μm": 0, "efficiency_of_an_ideal_solar_cell_0.5_μm_thick_by_direct_absorption_percent": 1.0}, "ground_state": {"method": "r²SCAN+rVV10", "program": "dft", "energy_above_hull_meV_per_atom": 8, "magnetic_order": "none"}, "notes_on_the_results": {"notes": ["Every transition is moved up by 0.62 eV, which makes the least direct gap 3.40 eV, as in HSE06. The band gap in HSE06 is 3.16 eV, and without phonons nothing is absorbed between the two.", "The transition across r²SCAN+rVV10's least direct gap, at a point near k = (0.5, 0.39, −0.5), is weak: its Kane energy 2|p|²/m is 0.04 eV, as a mean over polarisations. The first transition at that point whose mean Kane energy is 1 eV or more lies 0.22 eV higher.", "The polarisations' onsets lie close together: their spread, from where one reaches 1 per μm to where all do, is 0.04 eV.", "Up to 10 eV, the mean ε₂, smoothed by 0.1 eV, has peaks of 4.5 at 4.6 eV and 8.4 at 7.7 eV.", "Sunlight (AM1.5G) offers 1.2 mA/cm² above the band gap of 3.16 eV, of which a film 500 nm thick on a mirror, with no reflection at its front, absorbs 0.4 by direct transitions. With only the radiative loss of a perfect absorber with that gap, a film's efficiency would be 1.0%."]}, "run_times": {"this_property": ["HSE06 single point with band energies (12 atoms, 30 k-points, bands at 7 k-points): 20 s on 16 vCPUs (Intel Xeon).", "r²SCAN+rVV10 single point with independent-particle optics (12 atoms, 48 k-points, 134 bands, k·p interpolation between the k-points): 2.9 min on 4 vCPUs (Intel Xeon).", "r²SCAN+rVV10 single point with independent-particle optics (12 atoms, 48 k-points, 1 k-point for the optics, 49 empty bands): 69 s on 4 vCPUs (Intel Xeon).", "Together these used 22 vCPU-minutes."]}}